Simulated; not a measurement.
{"material": "Ir(111) on V-ended V₃Si(001) (A15 structure)", "family": "metal films on ceramics with which they would react", "design": {"metal": "Ir(111)", "substrate": "V3Si(001):V"}, "interface": "Ir(111) on V-ended V₃Si(001) (A15 structure)", "metal_structure": "fcc", "model": "A clean film on a clean face, at 0 K. It is strained to a common cell with at least six of its atoms to a layer, and never to a smaller one or a multiple of that, even where the two lattices match, so it usually meets the face at many different sites. The work of adhesion is the work to part them, or twice the metal's surface energy if that is less. The contact angle follows from it by the Young–Dupré equation.", "method": "r²SCAN+rVV10 with PAW at 450 eV, in the DFT code. The learned potential PET-MAD searched for the face's reconstruction and the film's placing, and DFT relaxed the lowest that it found, with the ceramic's lower half held and the film's outer layers rigid. There is no dipole correction. Each material's crystal and surface energy, and an insulator's band edges, were calculated once beforehand, and aren't among this design's timed runs.", "check_against_measurements": {"summary": "This method failed its check. On 45 pairs that would react, changes in the work of adhesion were 1.3 J/m² from those of liquid drops, mostly read at second hand, where 0.45 was allowed and predicting none gives 0.94. Under half of the large changes had the right sign. The drops' works were divided by 0.78, for temperature. A real drop lies on the products of its reaction, while this film lies on the unreacted crystal. The angle was not scored, and the height and any barrier are unchecked.", "properties": {}}, "warnings": ["This face's ending names its highest atoms, or an ionic crystal's highest cation, which needn't make up its whole outer plane."], "work_of_adhesion_J_per_m2": 4.9, "work_to_part_J_per_m2": 4.9, "work_to_part_before_sides_relax_J_per_m2": 6.68, "work_to_part_by_PET_MAD_J_per_m2": 4.35, "given_back_as_sides_relax_J_per_m2": {"film": 1.23, "ceramic": 0.55}, "contact_angle_degrees": 47, "metal_surface_energy_J_per_m2": 2.91, "ceramic_surface_energy_mean_of_both_faces_J_per_m2": 2.97, "first_layer_above_highest_ceramic_atom_angstrom": 1.68, "first_layer_to_nearest_ceramic_atom": {"Ir–V": {"least_angstrom": 2.18, "mean_angstrom": 2.53, "film_atoms": 14, "film_atoms_near_the_least": 6, "near_means_within_angstrom": 0.35}, "Ir–Si": {"least_angstrom": 2.43, "mean_angstrom": 3.39, "film_atoms": 14, "film_atoms_near_the_least": 4, "near_means_within_angstrom": 0.35}}, "in_the_top_angstrom_of_a_cell_of_the_bare_face": "1 V", "area_angstrom2": 87.2, "film_principal_strains": [-0.0059, -0.0161], "angle_as_laid_between_film_shortest_in_plane_bond_and_face_shortest_repeat_degrees": 0.0, "k_mesh": [5, 2, 1], "crystals": ["V₃Si is indexed in Pm-3n, with a = 4.668 Å, as DFT relaxed it. It started from the Crystallography Open Database's entry 2300555, which PET-MAD relaxed first."], "structure_relaxed_by_PET_MAD": {"cell_angstrom": [[4.668, 0.0, 0.0], [0.0, 18.674, 0.0], [0.0, 0.0, 27.472]], "elements": ["V", "V", "V", "V", "V", "V", "V", "V", "Si", "Si", "Si", "Si", "V", "V", "V", "V", "V", "V", "V", "V", "V", "V", "V", "V", "Si", "Si", "Si", "Si", "V", "V", "V", "V", "V", "V", "V", "V", "V", "V", "V", "V", "Si", "Si", "Si", "Si", "V", "V", "V", "V", "V", "V", "V", "V", "V", "V", "V", "V", "Si", "Si", "Si", "Si", "V", "V", "V", "V", "Ir", "Ir", "Ir", "Ir", "Ir", "Ir", "Ir", "Ir", "Ir", "Ir", "Ir", "Ir", "Ir", "Ir", "Ir", "Ir", "Ir", "Ir", "Ir", "Ir", "Ir", "Ir", "Ir", "Ir", "Ir", "Ir", "Ir", "Ir", "Ir", "Ir", "Ir", "Ir", "Ir", "Ir", "Ir", "Ir", "Ir", "Ir", "Ir", "Ir", "Ir", "Ir", "Ir", "Ir", "Ir", "Ir", "Ir", "Ir", "Ir", "Ir", "Ir", "Ir", "Ir", "Ir", "Ir", "Ir"], "positions_angstrom": [[2.333, 3.515, 5.627], [2.333, 8.184, 5.627], [2.333, 12.852, 5.627], [2.333, 17.52, 5.627], [2.333, 1.152, 5.628], [2.333, 5.821, 5.628], [2.333, 10.489, 5.628], [2.333, 15.158, 5.628], [4.667, 0.0, 5.5], [4.667, 4.668, 5.5], [4.667, 9.337, 5.5], [4.667, 14.005, 5.5], [4.667, 2.334, 6.493], [4.667, 7.003, 6.493], [4.667, 11.671, 6.493], [4.667, 16.34, 6.493], [1.17, 18.674, 7.821], [1.17, 4.668, 7.821], [1.17, 9.337, 7.821], [1.17, 14.005, 7.821], [3.497, 18.673, 7.821], [3.497, 4.668, 7.821], [3.497, 9.336, 7.821], [3.497, 14.005, 7.821], [2.334, 2.334, 7.857], [2.334, 7.002, 7.857], [2.334, 11.671, 7.857], [2.334, 16.339, 7.857], [0.0, 2.334, 8.978], [0.0, 7.003, 8.978], [0.0, 11.671, 8.978], [0.0, 16.34, 8.978], [2.333, 3.512, 10.137], [2.327, 8.169, 10.153], [2.331, 12.851, 10.148], [2.336, 17.535, 10.13], [2.337, 1.14, 10.129], [2.332, 5.825, 10.147], [2.327, 10.506, 10.154], [2.333, 15.163, 10.136], [0.003, 0.0, 10.196], [-0.002, 4.671, 10.191], [-0.006, 9.337, 10.162], [-0.002, 14.004, 10.192], [4.676, 2.324, 11.276], [4.662, 7.003, 11.308], [4.661, 11.671, 11.308], [4.675, 16.35, 11.274], [1.181, 18.676, 12.826], [1.169, 4.669, 12.636], [1.155, 9.338, 12.543], [1.168, 14.013, 12.64], [3.515, 0.004, 12.856], [3.505, 4.67, 12.625], [3.483, 9.339, 12.522], [3.503, 14.014, 12.629], [2.342, 2.308, 12.338], [2.317, 6.98, 12.434], [2.316, 11.702, 12.432], [2.341, 16.372, 12.339], [0.006, 2.438, 13.391], [-0.03, 7.071, 13.448], [-0.03, 11.604, 13.445], [0.006, 16.25, 13.393], [7.041, 13.327, 15.058], [4.717, 12.007, 15.607], [7.043, 15.989, 14.705], [4.715, 14.592, 15.207], [7.045, 18.69, 15.255], [4.732, 17.414, 15.394], [7.042, 21.392, 14.699], [4.732, 19.965, 15.4], [7.041, 24.052, 15.046], [4.713, 22.787, 15.201], [7.008, 26.688, 14.716], [4.718, 25.374, 15.613], [7.009, 29.364, 14.712], [4.676, 28.024, 15.007], [3.93, 13.384, 17.606], [6.321, 12.011, 17.591], [3.952, 16.017, 17.533], [6.299, 14.691, 17.448], [3.908, 18.689, 17.629], [6.289, 17.342, 17.542], [3.953, 21.364, 17.532], [6.29, 20.04, 17.543], [3.93, 23.995, 17.604], [6.3, 22.691, 17.447], [3.95, 26.729, 17.596], [6.323, 25.371, 17.592], [3.95, 29.328, 17.594], [6.318, 28.028, 17.316], [5.504, 13.355, 19.758], [3.17, 12.021, 19.758], [5.504, 16.023, 19.758], [3.17, 14.689, 19.758], [5.504, 18.691, 19.758], [3.17, 17.357, 19.758], [5.504, 21.358, 19.758], [3.17, 20.024, 19.758], [5.504, 24.026, 19.758], [3.17, 22.692, 19.758], [5.504, 26.694, 19.758], [3.17, 25.36, 19.758], [5.504, 29.361, 19.758], [3.17, 28.028, 19.758], [7.061, 13.355, 21.972], [4.726, 12.021, 21.972], [7.061, 16.023, 21.972], [4.726, 14.689, 21.972], [7.061, 18.691, 21.972], [4.726, 17.357, 21.972], [7.061, 21.358, 21.972], [4.726, 20.024, 21.972], [7.061, 24.026, 21.972], [4.726, 22.692, 21.972], [7.061, 26.694, 21.972], [4.726, 25.36, 21.972], [7.061, 29.361, 21.972], [4.726, 28.027, 21.972]]}, "structure_relaxed_by_DFT": {"cell_angstrom": [[4.668, 0.0, 0.0], [0.0, 18.674, 0.0], [0.0, 0.0, 27.472]], "elements": ["V", "V", "V", "V", "V", "V", "V", "V", "Si", "Si", "Si", "Si", "V", "V", "V", "V", "V", "V", "V", "V", "V", "V", "V", "V", "Si", "Si", "Si", "Si", "V", "V", "V", "V", "V", "V", "V", "V", "V", "V", "V", "V", "Si", "Si", "Si", "Si", "V", "V", "V", "V", "V", "V", "V", "V", "V", "V", "V", "V", "Si", "Si", "Si", "Si", "V", "V", "V", "V", "Ir", "Ir", "Ir", "Ir", "Ir", "Ir", "Ir", "Ir", "Ir", "Ir", "Ir", "Ir", "Ir", "Ir", "Ir", "Ir", "Ir", "Ir", "Ir", "Ir", "Ir", "Ir", "Ir", "Ir", "Ir", "Ir", "Ir", "Ir", "Ir", "Ir", "Ir", "Ir", "Ir", "Ir", "Ir", "Ir", "Ir", "Ir", "Ir", "Ir", "Ir", "Ir", "Ir", "Ir", "Ir", "Ir", "Ir", "Ir", "Ir", "Ir", "Ir", "Ir", "Ir", "Ir", "Ir", "Ir"], "positions_angstrom": [[2.333, 3.515, 5.627], [2.333, 8.184, 5.627], [2.333, 12.852, 5.627], [2.333, 17.52, 5.627], [2.333, 1.152, 5.628], [2.333, 5.821, 5.628], [2.333, 10.489, 5.628], [2.333, 15.158, 5.628], [4.667, 0.0, 5.5], [4.667, 4.668, 5.5], [4.667, 9.337, 5.5], [4.667, 14.005, 5.5], [4.667, 2.334, 6.493], [4.667, 7.003, 6.493], [4.667, 11.671, 6.493], [4.667, 16.34, 6.493], [1.17, 18.674, 7.821], [1.17, 4.668, 7.821], [1.17, 9.337, 7.821], [1.17, 14.005, 7.821], [3.497, 18.673, 7.821], [3.497, 4.668, 7.821], [3.497, 9.336, 7.821], [3.497, 14.005, 7.821], [2.334, 2.334, 7.857], [2.334, 7.002, 7.857], [2.334, 11.671, 7.857], [2.334, 16.339, 7.857], [0.0, 2.334, 8.978], [0.0, 7.003, 8.978], [0.0, 11.671, 8.978], [0.0, 16.34, 8.978], [2.335, 3.493, 10.122], [2.33, 8.157, 10.132], [2.334, 12.833, 10.129], [2.339, 17.511, 10.123], [2.339, 1.164, 10.123], [2.335, 5.843, 10.13], [2.33, 10.516, 10.132], [2.335, 15.181, 10.122], [0.004, 0.001, 10.189], [0.002, 4.669, 10.182], [-0.005, 9.336, 10.157], [0.001, 14.006, 10.185], [4.675, 2.326, 11.254], [4.661, 6.995, 11.269], [4.66, 11.679, 11.268], [4.676, 16.348, 11.254], [1.2, 18.676, 12.808], [1.189, 4.675, 12.634], [1.159, 9.336, 12.551], [1.19, 14.002, 12.644], [3.502, 0.002, 12.798], [3.483, 4.671, 12.607], [3.474, 9.336, 12.535], [3.483, 14.006, 12.615], [2.338, 2.311, 12.332], [2.307, 6.988, 12.397], [2.305, 11.689, 12.393], [2.34, 16.365, 12.329], [0.002, 2.463, 13.388], [-0.047, 7.087, 13.398], [-0.05, 11.581, 13.394], [0.004, 16.223, 13.387], [7.062, 13.299, 14.972], [4.736, 12.003, 15.532], [7.046, 15.964, 14.722], [4.732, 14.581, 15.174], [7.068, 18.686, 15.191], [4.757, 17.42, 15.317], [7.043, 21.409, 14.723], [4.757, 19.95, 15.32], [7.059, 24.076, 14.951], [4.73, 22.793, 15.169], [7.004, 26.696, 14.712], [4.732, 25.371, 15.539], [7.003, 29.35, 14.704], [4.683, 28.021, 15.047], [3.956, 13.372, 17.542], [6.337, 12.012, 17.522], [3.97, 16.014, 17.475], [6.316, 14.685, 17.383], [3.937, 18.686, 17.543], [6.306, 17.345, 17.466], [3.97, 21.358, 17.474], [6.306, 20.027, 17.466], [3.956, 23.998, 17.543], [6.316, 22.687, 17.379], [3.971, 26.715, 17.538], [6.338, 25.36, 17.522], [3.972, 29.332, 17.535], [6.318, 28.023, 17.328], [5.524, 13.351, 19.69], [3.19, 12.017, 19.69], [5.524, 16.018, 19.69], [3.19, 14.684, 19.69], [5.524, 18.686, 19.69], [3.19, 17.352, 19.69], [5.524, 21.354, 19.69], [3.19, 20.02, 19.69], [5.524, 24.021, 19.69], [3.19, 22.687, 19.69], [5.524, 26.689, 19.69], [3.19, 25.355, 19.69], [5.524, 29.357, 19.69], [3.19, 28.023, 19.69], [7.08, 13.351, 21.904], [4.746, 12.017, 21.904], [7.08, 16.018, 21.904], [4.746, 14.684, 21.904], [7.08, 18.686, 21.904], [4.746, 17.352, 21.904], [7.08, 21.354, 21.904], [4.746, 20.02, 21.904], [7.08, 24.021, 21.904], [4.746, 22.687, 21.904], [7.08, 26.689, 21.904], [4.746, 25.355, 21.904], [7.08, 29.357, 21.904], [4.746, 28.023, 21.904]]}, "notes_on_the_results": {"warnings": ["By PET-MAD's energies of known phases, these two would react, by 0.43 eV an atom. This is their contact before any new phase has grown."]}, "run_times": ["search of a film's placings with PET-MAD (120 atoms): 92 s on 16 vCPUs (AMD EPYC).", "r²SCAN+rVV10 relaxation of a slab, 5 runs (56 to 120 atoms): 28 to 1,502 s each on 16 vCPUs (AMD EPYC, Intel Xeon)."]}